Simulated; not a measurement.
{"formula": "Ti6CoCu", "space_group": "I4/mmm", "property": "magnetic moments under pressure", "method": {"name": "r²SCAN, from cells of slightly less and more volume with the shape and atoms relaxed, at 0 K", "program": "dft", "known_error": "In our tests of r²SCAN on three strongly magnetic metals, the net moment's fall with pressure was within 12% of the measured one in two of them, but three times too small in YFe₂, and in 29 crystals whose d ln m/d ln V was 1 or more, another meta-GGA found no magnetic order in half, and typically differed by a factor of two in the rest."}, "notes": ["The remaining notes are on the crystal's structure and ground state.", "r²SCAN puts the magnetic metals Cr, Fe and Co too low in energy beside many of their compounds, so one that has been made can seem unstable, most of all where that element is among its competing phases.", "r²SCAN can give a metal moments that are too large, or that the real one lacks, and can choose the wrong order."], "values": {"log_moment_slope_with_log_volume": 2.05, "hydrostatic_bulk_modulus_GPa": 127}, "structure": {"cell": {"a": 4.169, "c": 14.222}, "sites": [["Ti", "4e", 0, 0, 0.2495], ["Ti", "8g", 0, 0.5, 0.1125], ["Co", "2a", 0, 0, 0], ["Cu", "2b", 0, 0, 0.5]], "relaxed_in": "r²SCAN", "starting_structure": "a calculated one from the Alexandria database"}, "ground_state": {"method": "r²SCAN", "program": "dft", "energy_above_hull_meV_per_atom": 53, "magnetic_order": "antiferromagnetic"}, "notes_on_the_results": {"notes": ["With 2% less and more volume (steps of 0.02 in ln V), and the shape and atoms relaxed, in the same magnetic order, the pressure changes by +2.63 and −2.45 GPa, which is a bulk modulus of 127 GPa. Each 1% of volume changes a by 0.27% and c by 0.45%.", "The integral of the spin density's size, which is 0.28 μB per atom, changes by −3.20% when squeezed and by +4.98% when stretched, so d ln m/d ln V is 2.05."]}, "run_times": {"this_property": ["r²SCAN relaxation in a fixed cell, 5 runs (16 atoms, 392 k-points, spin-polarised): from 25 s (2 steps) to 66 s (3 steps) on 16 vCPUs, summing to 3.9 min."]}}